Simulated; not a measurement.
{"formula": "Sr3In3Sn", "space_group": "C2/m", "property": "Bader charges", "method": {"name": "r²SCAN, with Bader's analysis of the density", "program": "our DFT code", "known_error": "In our tests on over 100 crystals, our DFT code's and VASP's mean charges of an element differed by 0.01 e in the median, and by about 0.3 e at most, in perchlorates, where our DFT code's match a calculation with all the electrons."}, "notes": ["Sites are numbered by element in the order of the structure's list, and are given only where an element's atoms differ by 0.05 e or more.", "A Bader charge is not an oxidation state: in a salt it's usually smaller, and in an alloy it also counts how the atoms share the space.", "Our own script averages the atoms' charges, and gives any maximum of the density on a bond between two like atoms of a non-metal or metalloid to those atoms.", "Electrons between the atoms, as in an electride, count as an atom's unless the density has a maximum there.", "The values leave out spin–orbit coupling."], "structure": {"cell": {"a": 12.165, "b": 4.952, "c": 16.513, "beta": 108.88}, "sites": [["Sr", "4i", 0.0212, 0, 0.3776], ["Sr", "4i", 0.1077, 0, 0.9254], ["Sr", "4i", 0.2358, 0, 0.2262], ["In", "4i", 0.3623, 0, 0.4664], ["In", "4i", 0.3939, 0, 0.9231], ["In", "4i", 0.4772, 0, 0.7724], ["Sn", "4i", 0.2681, 0, 0.6151]], "relaxed_in": "r²SCAN", "starting_structure": "a calculated one from the Alexandria database"}, "values": {"mean_charges_e": {"Sr": 1.32, "In": -1.01, "Sn": -0.96}, "charges_of_unlike_sites_e": {"In1": -0.37, "In2": -1.39, "In3": -1.26}, "mean_basin_volumes_Å3": {"Sr": 23.1, "In": 42.5, "Sn": 38.5}}, "ground_state": {"method": "r²SCAN", "program": "our DFT code", "energy_above_hull_meV_per_atom": 99, "magnetic_order": "none"}, "run_times": {"this_property": ["Our DFT code, r²SCAN single point with Bader charges (14 atoms, 225 k-points): 22 s on 16 vCPUs (AMD EPYC)."]}}